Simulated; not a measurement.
{"title": "Si (adatom) + Ga (top layer) → Si (top layer) + Ga (adatom), on GaN(11-20), with its path", "sort": "an adatom's exchange into the top layer", "process": "epitaxy on GaN from the vapour, or its doping, pretreatment or contamination", "equation": "Si (adatom) + Ga (top layer) → Si (top layer) + Ga (adatom)", "surface": "GaN(11-20): the unreconstructed a-plane. It is clean. Before the step it holds one adatom, in the lowest place that was found outside the top layer. The displaced atom ends wherever the lowest path that was found leaves it, which needn't be its own lowest place.", "series": [{"series": "an adatom's exchange into the top layer, as the face changes (dopant: Si; its sublattice: cation sites; crystal: GaN; cover: none)", "what_changes": "the face", "here": "(11-20)"}, {"series": "an adatom's exchange into the top layer, as the dopant changes (its sublattice: cation sites; crystal: GaN; face: (11-20); cover: none)", "what_changes": "the dopant", "here": "Si"}, {"series": "an adatom's exchange into the top layer, as the crystal changes (dopant: Si; its sublattice: cation sites; face: (11-20); cover: none)", "what_changes": "the crystal", "here": "GaN"}], "method": {"slab": "The slab has 5 atomic layers, and was built at the bulk's r²SCAN+rVV10 lattice constants. Its lowest layer is held, as is the underside's ending of H. The top's reconstruction and cover were chosen, and weren't tested against others. For this record DFT relaxed all but the 32 held atoms of the slab's 97 (Ga₄₀SiN₄₀H₁₆), in a periodic cell of 11.01 by 10.35 Å at 90° (1.14 nm²) that is 22.5 Å high.", "dft": "Plane-wave PAW DFT in our DFT code, with a cutoff of 510 eV (around which the plane waves fade out), a 2×2 mesh of k-points shifted from Γ by 0.5 and 0.5 of a step, Gaussian smearing of 0.02 eV and a dipole correction. Structures were converged on r²SCAN+rVV10's own forces, to 0.03 eV/Å unless a doubt says otherwise, by our optimiser, in which a learned potential only chooses the next point. Each energy is then a single point with a search for lower electronic states, magnetic ones included. The values in HSE06-D3(BJ), rev-vdW-DF2 and RPBE are such single points on r²SCAN+rVV10's structures, and not those methods' own minima or saddles. RPBE has no dispersion term, so can put a state that dispersion binds, as it does a large adsorbed molecule, far too high.", "search": "Paths were searched with the potential PET-MAD (PET-MAD-S 1.6, learned from r²SCAN without spin), with D3(BJ) added. It relaxed 32 chains of images to 8 given ends, and found 32 paths, repeats included. 3 of the lowest paths were then tried in DFT. The record gives one that runs downhill from the gas if there is one, and otherwise the lowest, preferring those without side reactions. Each saddle has a negative curvature in DFT, and was followed down on both sides. A lower path, or another reaction altogether, may exist.", "zero_point_terms": "They are harmonic, from the vibrations of 7 atoms at and around the reacting bonds, with all the others held. Each is for r²SCAN+rVV10's own states, and needn't suit a method whose value is between others.", "warnings": "The optimiser's points go through the program's interface for dynamics, which can warn of a trajectory's energy whenever the search jumps to an unrelated structure. A real change of electronic state at a given structure shows against its single point, and is then listed as a doubt."}, "known_errors": ["This sort of step hasn't been checked against measurements. Where 17 of our saddles' energies from the gas were set against experiments, mostly for small molecules on silicon and metals, r²SCAN+rVV10 was off by 0.38 eV on average (70% of their mean size), and too low in 16. On the same structures the error was 0.30 eV (55%) in rev-vdW-DF2, 0.28 eV (51%) in RPBE.", "In 94 random steps of this kind, a second search with two to four times the tries found a path more than 0.1 eV lower, or one with no barrier, in 6, where barriers averaged 1.0 eV. Six slower ones hadn't ended, and neither search can find a mechanism that wasn't among its routes.", "On our structures, mostly of non-metals, VASP's single points repeated 133 of r²SCAN+rVV10's barriers to 0.008 eV on average (1% of their mean size), and 159 reaction energies to 0.012 eV (1%). A finer k-mesh moved such values by under 0.01 eV on average (under 1%), and by 0.17 eV at most.", "Energies are electronic ones, extrapolated to no smearing, with no zero-point, thermal or entropy terms and no spin–orbit coupling. They hold for this slab and coverage, and the slab's size wasn't varied for this case."], "doubts": ["Some of these results are doubtful; see the notes after them."], "reacting_bonds": {"site_and_mechanism": "the Si adatom takes a top Ga atom's place, and pushes it out onto the surface"}, "outcome": "5 saddles were found on the path.", "values": [{"quantity": "barrier", "definition": "The energy of saddle 4 less that of the surface before the step. It's the path's largest rise from a minimum to a later saddle.", "eV": {"r²SCAN+rVV10": 0.9, "HSE06-D3(BJ)": 0.91, "rev-vdW-DF2": 0.88, "RPBE": 0.86}, "agreement": "The slab's 3 methods with dispersion span 0.03 eV, or 3% of r²SCAN+rVV10's value.", "zero_point_term_to_add_eV": {"r²SCAN+rVV10": -0.02}}, {"quantity": "reverse barrier", "definition": "The energy of saddle 4 less that of the path's end. It's the largest such rise on the way back from the path's end.", "eV": {"r²SCAN+rVV10": 3.05, "HSE06-D3(BJ)": 3.11, "rev-vdW-DF2": 3.0, "RPBE": 2.93}, "agreement": "The slab's 3 methods with dispersion span 0.11 eV, or 4% of r²SCAN+rVV10's value.", "zero_point_term_to_add_eV": {"r²SCAN+rVV10": -0.06}}, {"quantity": "reaction energy", "definition": "The energy of the path's end less that of the surface before the step. It's negative where the step releases energy. The product is the minimum in which this path ends, and may not be the lowest.", "eV": {"r²SCAN+rVV10": -2.15, "HSE06-D3(BJ)": -2.2, "rev-vdW-DF2": -2.11, "RPBE": -2.08}, "agreement": "The slab's 3 methods with dispersion agree on the sign, and span 0.09 eV, or 4% of r²SCAN+rVV10's value. RPBE, without dispersion, has the same sign as r²SCAN+rVV10.", "zero_point_term_to_add_eV": {"r²SCAN+rVV10": 0.05}}], "rate_constants": {"about": "log₁₀ of rates in s⁻¹ over one saddle at one site, by harmonic transition-state theory. Each takes its method's energies, and r²SCAN+rVV10's quantum vibrations of the atoms that the zero-point terms cover, with those under 50 cm⁻¹ raised to that. The spread is that of the methods with dispersion. It isn't the whole error, since tunnelling, other paths, anharmonic motion and the other atoms' entropy are left out. None is given where a barrier is too low for the theory, or from a molecule that the method binds by under 3kT. They haven't been checked against measurements, and aren't rates of growth or etching.", "tables": [{"of": "From the surface before the step over saddle 4.", "rates": [{"celsius": 700, "log10_per_second": {"r²SCAN+rVV10": 8.3, "HSE06-D3(BJ)": 8.3, "rev-vdW-DF2": 8.4, "RPBE": 8.5}, "spread_in_decades": 0.1}, {"celsius": 900, "log10_per_second": {"r²SCAN+rVV10": 9.1, "HSE06-D3(BJ)": 9.1, "rev-vdW-DF2": 9.2, "RPBE": 9.3}, "spread_in_decades": 0.1}, {"celsius": 1100, "log10_per_second": {"r²SCAN+rVV10": 9.6, "HSE06-D3(BJ)": 9.6, "rev-vdW-DF2": 9.7, "RPBE": 9.8}, "spread_in_decades": 0.1}]}, {"of": "Backwards from the path's end over saddle 4.", "rates": [{"celsius": 700, "log10_per_second": {"r²SCAN+rVV10": -2.3, "HSE06-D3(BJ)": -2.6, "rev-vdW-DF2": -2.0, "RPBE": -1.7}, "spread_in_decades": 0.6}, {"celsius": 900, "log10_per_second": {"r²SCAN+rVV10": 0.4, "HSE06-D3(BJ)": 0.1, "rev-vdW-DF2": 0.6, "RPBE": 0.9}, "spread_in_decades": 0.5}, {"celsius": 1100, "log10_per_second": {"r²SCAN+rVV10": 2.3, "HSE06-D3(BJ)": 2.1, "rev-vdW-DF2": 2.5, "RPBE": 2.7}, "spread_in_decades": 0.4}]}]}, "notes": ["Where two minima follow each other on the path, the saddle between them wasn't located. They can differ in conformation or in bonding.", "HSE06-D3(BJ)'s values are less sure, since the program warned of saddle 1, saddle 3 and saddle 5 (dispersion reference change)."], "states": {"about": "All of these are r²SCAN+rVV10's, unless a key names another method. An atom's number is its place in the cell, and a bonded neighbour is any atom within about 1.3 times the sum of the covalent radii, which at a saddle can be a mere contact. Energies count from the surface before the step, with any arriving gas far away. An imaginary wavenumber is from DFT's curvature along a direction that the optimiser's model gave, so its size is a lower limit. A slab's gap and edges are those of the whole thin slab at its k-points, surface states and underside included, so they aren't the material's own. Those points omit Γ, so they can overstate even the slab's gap, and serve only to compare states. The dipole is the whole cell's, and is positive where its positive end is on top.", "in_order": [{"state": "the surface before the step", "is": "a minimum", "energy_eV": 0.0, "bonded_neighbours_Å": {"Si97": "N4 1.81, Ga10 2.56, Ga6 2.62", "Ga10": "N12 1.89, N7 1.92, N24 2.05, Si97 2.56"}, "bader_charges_e": {"Si97": 0.71, "Ga10": 1.35}, "gap_eV": {"r²SCAN+rVV10": 1.46, "HSE06-D3(BJ)": 2.07}, "band_edges_from_the_vacuum_eV": {"r²SCAN+rVV10": {"highest_filled": -5.19, "lowest_empty": -3.73}, "HSE06-D3(BJ)": {"highest_filled": -5.41, "lowest_empty": -3.34}}, "dipole_e_Å": 0.16}, {"state": "the path's start", "is": "a minimum", "energy_eV": 0.0}, {"state": "saddle 1", "is": "a saddle", "energy_eV": 0.5, "imaginary_wavenumber_per_cm": 200, "bonded_neighbours_Å": {"Si97": "N8 2.23, N4 2.34, Ga6 2.43, Ga10 2.56", "Ga10": "N12 1.88, N7 1.91, N24 2.04, Si97 2.56"}, "bader_charges_e": {"Si97": 0.52, "Ga10": 1.4}, "gap_eV": {"r²SCAN+rVV10": 1.82, "HSE06-D3(BJ)": 2.45}, "dipole_e_Å": 0.14, "other_bonds_since_the_reactants": "N8–Si97 formed"}, {"state": "intermediate 1", "is": "a minimum", "energy_eV": 0.1, "other_bonds_since_the_reactants": "N8–Si97 formed, and N4–Si97 parted"}, {"state": "saddle 2", "is": "a saddle", "energy_eV": 0.69, "imaginary_wavenumber_per_cm": 122, "bonded_neighbours_Å": {"Si97": "N8 1.84, Ga10 2.58", "Ga10": "N12 1.92, N7 1.96, N24 2.06, Si97 2.58"}, "bader_charges_e": {"Si97": 0.61, "Ga10": 1.28}, "gap_eV": {"r²SCAN+rVV10": 1.24, "HSE06-D3(BJ)": 1.7}, "dipole_e_Å": -0.04, "other_bonds_since_the_reactants": "N8–Si97 formed, and N4–Si97 parted"}, {"state": "intermediate 2", "is": "a minimum", "energy_eV": 0.0, "other_bonds_since_the_reactants": "N8–Si97 and Ga14–Si97 formed, and N4–Si97 and Ga6–Si97 parted"}, {"state": "saddle 3", "is": "a saddle", "energy_eV": 0.5, "imaginary_wavenumber_per_cm": 201, "bonded_neighbours_Å": {"Si97": "N12 2.23, N8 2.35, Ga10 2.43, Ga14 2.56", "Ga10": "N7 1.87, N12 1.95, N24 1.97, Si97 2.43"}, "bader_charges_e": {"Si97": 0.52, "Ga10": 1.37}, "gap_eV": {"r²SCAN+rVV10": 1.82, "HSE06-D3(BJ)": 2.45}, "dipole_e_Å": 0.14, "other_bonds_since_the_reactants": "N8–Si97, N12–Si97 and Ga14–Si97 formed, and N4–Si97 and Ga6–Si97 parted"}, {"state": "intermediate 3", "is": "a minimum", "energy_eV": 0.1, "other_bonds_since_the_reactants": "N12–Si97 and Ga14–Si97 formed, and N4–Si97 and Ga6–Si97 parted"}, {"state": "saddle 4", "is": "a saddle", "energy_eV": 0.9, "imaginary_wavenumber_per_cm": 75, "bonded_neighbours_Å": {"Si97": "N12 1.71, Ga10 2.35, Ga13 2.55", "Ga10": "N24 1.97, N7 2.03, N4 2.35, Si97 2.35"}, "bader_charges_e": {"Si97": 1.04, "Ga10": 0.93}, "gap_eV": {"r²SCAN+rVV10": 1.56, "HSE06-D3(BJ)": 2.12}, "dipole_e_Å": -0.03, "other_bonds_since_the_reactants": "N4–Ga10 and N12–Si97 formed, and N4–Si97, Ga6–Si97 and Ga10–N12 parted"}, {"state": "intermediate 4", "is": "a minimum", "energy_eV": 0.46, "other_bonds_since_the_reactants": "N7–Si97 and N12–Si97 formed, and N4–Si97, Ga6–Si97, N7–Ga10 and Ga10–N12 parted"}, {"state": "intermediate 5", "is": "a minimum", "energy_eV": -2.14, "bonded_neighbours_Å": {"Si97": "N12 1.73, N7 1.74, N24 1.83, Ga10 2.57", "Ga10": "N4 2.20, Si97 2.57, Ga6 2.57"}, "bader_charges_e": {"Si97": 2.31, "Ga10": 0.41}, "gap_eV": {"r²SCAN+rVV10": 1.85, "HSE06-D3(BJ)": 2.42}, "dipole_e_Å": 0.14, "other_bonds_since_the_reactants": "N4–Ga10, Ga6–Ga10, N7–Si97, N12–Si97 and N24–Si97 formed, and N4–Si97, Ga6–Si97, N7–Ga10, Ga10–N12 and Ga10–N24 parted"}, {"state": "saddle 5", "is": "a saddle", "energy_eV": -1.38, "imaginary_wavenumber_per_cm": 56, "bonded_neighbours_Å": {"Si97": "N12 1.75, N7 1.77, N24 1.87, Ga10 2.64", "Ga10": "N8 2.38, Si97 2.64"}, "bader_charges_e": {"Si97": 2.04, "Ga10": 0.34}, "gap_eV": {"r²SCAN+rVV10": 1.01, "HSE06-D3(BJ)": 1.57}, "dipole_e_Å": -0.13, "other_bonds_since_the_reactants": "N7–Si97, N8–Ga10, N12–Si97 and N24–Si97 formed, and N4–Si97, Ga6–Si97, N7–Ga10, Ga10–N12 and Ga10–N24 parted"}, {"state": "the path's end", "is": "a minimum", "energy_eV": -2.15, "bonded_neighbours_Å": {"Si97": "N12 1.72, N7 1.75, N24 1.83, Ga10 2.55", "Ga10": "N8 2.15, Si97 2.55, Ga14 2.60"}, "bader_charges_e": {"Si97": 2.34, "Ga10": 0.42}, "gap_eV": {"r²SCAN+rVV10": 1.92, "HSE06-D3(BJ)": 2.48}, "dipole_e_Å": 0.14, "other_bonds_since_the_reactants": "N7–Si97, N8–Ga10, Ga10–Ga14, N12–Si97 and N24–Si97 formed, and N4–Si97, Ga6–Si97, N7–Ga10, Ga10–N12 and Ga10–N24 parted"}]}, "structures": {"about": "Positions in Å of the reacting groups and the atoms that hold them, with the vacuum along +z. The slab is periodic in its plane, so two bonded atoms may be printed a cell apart. The minima and saddles are r²SCAN+rVV10's.", "the path's start": "N4 6.50 2.02 13.71; Ga6 10.04 2.68 13.67; N7 4.62 4.57 13.65; N8 10.06 4.56 13.60; Ga10 6.43 5.18 13.76; N12 6.47 7.07 13.68; Ga13 4.83 7.87 13.46; Ga14 10.26 7.89 13.44; N24 7.35 4.55 12.04; Si97 7.63 3.09 14.63", "saddle 1": "N4 6.59 2.08 13.66; Ga6 10.10 2.55 13.64; N7 4.64 4.58 13.67; N8 9.87 4.49 13.62; Ga10 6.44 5.24 13.71; N12 6.48 7.12 13.67; Ga13 4.84 7.92 13.46; Ga14 10.22 7.91 13.43; N24 7.33 4.55 12.01; Si97 8.12 3.55 14.64", "saddle 2": "N4 6.48 1.93 13.63; Ga6 10.22 2.65 13.42; N7 4.72 4.57 13.67; N8 9.92 4.55 13.70; Ga10 6.57 5.21 13.78; N12 6.47 7.12 13.64; Ga13 4.82 7.87 13.46; Ga14 10.23 7.93 13.44; N24 7.33 4.55 11.99; Si97 8.76 4.82 15.10", "saddle 3": "N4 6.45 1.96 13.63; Ga6 10.17 2.79 13.46; N7 4.63 4.54 13.67; N8 9.92 4.66 13.66; Ga10 6.40 5.14 13.64; N12 6.63 7.08 13.62; Ga13 4.90 7.85 13.45; Ga14 10.07 7.83 13.71; N24 7.32 4.53 12.00; Si97 8.38 6.14 14.64", "saddle 4": "N4 6.42 2.09 13.60; Ga6 10.27 2.73 13.43; N7 4.67 4.54 13.64; N8 10.10 4.54 13.64; Ga10 6.67 4.41 13.89; N12 6.38 7.31 13.70; Ga13 4.63 8.03 13.54; Ga14 10.27 7.90 13.45; N24 7.39 4.49 12.05; Si97 5.85 6.32 14.99", "saddle 5": "N4 6.47 1.92 13.65; Ga6 10.25 2.70 13.44; N7 4.81 4.59 13.54; N8 10.00 4.54 13.67; Ga10 8.40 4.83 15.41; N12 6.40 6.94 13.50; Ga13 4.79 7.84 13.41; Ga14 10.25 7.91 13.45; N24 7.29 4.59 12.08; Si97 6.48 5.20 13.65", "the path's end": "N4 6.47 1.92 13.65; Ga6 10.23 2.71 13.44; N7 4.85 4.59 13.56; N8 10.02 4.56 13.65; Ga10 8.65 5.81 14.74; N12 6.36 6.98 13.43; Ga13 4.75 7.87 13.38; Ga14 10.05 7.78 13.80; N24 7.29 4.58 12.08; Si97 6.46 5.27 13.55"}, "notes_on_the_results": {"doubts": ["The single point of saddle 2, whose energy is the one used, lies 0.13 eV below the run that made its structure, so the two are probably in different electronic states."]}, "run_times": ["relaxations with the learned potential PET-MAD and D3(BJ), 5 runs (97 atoms): 38 to 186 s each on 8 vCPUs (AMD EPYC).", "r²SCAN+rVV10 relaxation in our DFT code, with the learned potential PET-MAD choosing the steps, 7 runs (97 atoms): 65 to 218 s each on 16 vCPUs (AMD EPYC, Intel Xeon).", "r²SCAN+rVV10 single point in our DFT code, with a search for lower electronic states, 19 runs (97 atoms): 93 to 304 s each on 16 vCPUs (AMD EPYC, Intel Xeon).", "search for the step's paths with the learned potential PET-MAD and D3(BJ) (97 atoms): 2,549 s on 16 vCPUs (Intel Xeon).", "r²SCAN+rVV10 search for saddles and their ends in our DFT code, with the learned potential PET-MAD choosing the steps (97 atoms): 3,677 s on 16 vCPUs (AMD EPYC).", "rev-vdW-DF2 single point in our DFT code, with a search for lower electronic states (97 atoms): 56 s on 16 vCPUs (AMD EPYC).", "RPBE single point in our DFT code, with a search for lower electronic states (97 atoms): 82 s on 16 vCPUs (AMD EPYC).", "HSE06-D3(BJ) single point in our DFT code, with a search for lower electronic states (97 atoms): 17 s on one H200.", "rev-vdW-DF2 single points on 7 structures in our DFT code, with a search for lower electronic states (97 atoms): 845 s on 16 vCPUs (AMD EPYC).", "RPBE single points on 7 structures in our DFT code, with a search for lower electronic states (97 atoms): 744 s on 16 vCPUs (AMD EPYC).", "HSE06-D3(BJ) single points on 7 structures in our DFT code, with a search for lower electronic states (97 atoms): 129 s on one H200.", "r²SCAN+rVV10 force constants by finite differences in our DFT code, 8 runs (97 atoms): 402 to 642 s each on 16 vCPUs (AMD EPYC)."]}